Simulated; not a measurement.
{"formula": "C16H17NO6", "space_group": "P-1", "property": "relaxed structure and formation energy", "method": {"name": "r²SCAN+rVV10", "program": "dft", "known_error": "On molecular and organic crystals with hydrogen in our tests, none with a Hubbard U, it put 14 formation energies 0.1 eV per atom below their measured enthalpies, and made volumes 5% too small, on average. Its competing phases and elements may have used any of our builds. Put on one zero, their energies agreed within 0.13 meV per atom in nine of ten, but about one magnetic run in fifty ended in another state."}, "notes": ["The hull is built from a list of measured and predicted phases of these elements, in the same method. Most of those were relaxed by a learned potential and then loosely by DFT, which in a few left the potential's cell as it was.", "The formation energy leaves out zero-point energy, which matters with so much hydrogen.", "The cohesive energy is relative to free atoms, and not to free molecules.", "An organic compound can lie far above the hull and still keep, since its bonds change only over high barriers.", "The groups are judged by their atoms' distances, and leave out bonds to metals.", "A label such as C1 counts that element's sites, in the structure's order.", "The formation energy is relative to graphite, H₂ molecules, O₂ molecules and N₂ molecules.", "Our list of phases has no other structure of this formula, so none was compared."], "caution": "Some of these results are doubtful; see the notes after them.", "structure": {"cell": {"a": 7.154, "b": 10.274, "c": 11.607, "alpha": 115.68, "beta": 102.22, "gamma": 96.58}, "sites": [["C", "2i", 0.0406, 0.2147, 0.2731], ["C", "2i", 0.104, 0.0725, 0.2046], ["C", "2i", 0.1291, 0.3535, 0.8666], ["C", "2i", 0.1691, 0.3873, 0.9998], ["C", "2i", 0.2019, 0.4619, 0.8362], ["C", "2i", 0.2337, 0.3245, 0.369], ["C", "2i", 0.2513, 0.482, 0.3932], ["C", "2i", 0.2657, 1.0049, 0.6111], ["C", "2i", 0.2837, 0.5263, 0.0992], ["C", "2i", 0.317, 0.601, 0.9332], ["C", "2i", 0.3356, 0.5626, 0.2424], ["C", "2i", 0.3286, 0.1097, 0.2446], ["C", "2i", 0.3596, 0.6322, 0.0657], ["C", "2i", 0.3774, 0.9084, 0.6039], ["C", "2i", 0.4039, 0.0486, 0.1238], ["C", "2i", 0.4033, 0.0528, 0.3455], ["H", "2i", -0.0231, 0.2454, 0.1965], ["H", "2i", 0.0715, 0.7994, 0.6799], ["H", "2i", 0.0428, 0.2456, 0.7881], ["H", "2i", 0.1132, 0.3042, 0.0253], ["H", "2i", 0.1069, 0.9677, 0.5714], ["H", "2i", 0.1459, 0.5307, 0.4441], ["H", "2i", 0.2602, 0.3266, 0.4665], ["H", "2i", 0.3082, 0.7909, 0.5583], ["H", "2i", 0.3283, 0.1229, 0.6531], ["H", "2i", 0.3449, 0.0903, 0.0552], ["H", "2i", 0.3729, 0.6804, 0.9035], ["H", "2i", 0.3434, 0.1038, 0.4299], ["H", "2i", 0.3444, 0.9327, 0.2984], ["H", "2i", 0.3558, 0.9276, 0.0713], ["H", "2i", 0.3987, 0.5504, 0.4524], ["H", "2i", 0.4525, 0.7381, 0.144], ["H", "2i", 0.4357, 0.9206, 0.8455], ["O", "2i", -0.0008, 0.9497, 0.1308], ["O", "2i", 0.0588, 0.3055, 0.6105], ["O", "2i", 0.2082, 0.531, 0.6726], ["O", "2i", 0.2048, 0.4795, 0.2649], ["O", "2i", 0.3823, 0.2685, 0.308], ["O", "2i", 0.4795, 0.6558, 0.3269], ["N", "2i", 0.1539, 0.4301, 0.6965]], "relaxed_in": "r²SCAN+rVV10", "before_relaxation": {"source": "a measured one from the Crystallography Open Database", "space_group": "P-1", "cell": {"a": 7.517, "b": 10.579, "c": 11.854, "alpha": 115.15, "beta": 102.95, "gamma": 96.9}, "sites": [["C", "2i", 0.0603, 0.208, 0.2651], ["C", "2i", 0.1212, 0.0716, 0.2055], ["C", "2i", 0.1297, 0.3555, 0.8596], ["C", "2i", 0.1679, 0.3841, 0.9886], ["C", "2i", 0.2001, 0.4622, 0.8322], ["C", "2i", 0.2431, 0.3173, 0.3586], ["C", "2i", 0.2603, 0.4682, 0.377], ["C", "2i", 0.2746, 0.9991, 0.6105], ["C", "2i", 0.2775, 0.5178, 0.0884], ["C", "2i", 0.3095, 0.5956, 0.9294], ["C", "2i", 0.3281, 0.5508, 0.2285], ["C", "2i", 0.3353, 0.108, 0.2449], ["C", "2i", 0.3488, 0.6219, 0.0574], ["C", "2i", 0.3784, 0.9084, 0.6053], ["C", "2i", 0.4062, 0.0498, 0.1267], ["C", "2i", 0.4128, 0.0556, 0.345], ["H", "2i", 0.0022, 0.2341, 0.199], ["H", "2i", 0.0277, 0.8005, 0.6884], ["H", "2i", 0.058, 0.2661, 0.7924], ["H", "2i", 0.1203, 0.314, 0.009], ["H", "2i", 0.1443, 0.9663, 0.5767], ["H", "2i", 0.1748, 0.5123, 0.423], ["H", "2i", 0.2637, 0.3198, 0.4442], ["H", "2i", 0.3162, 0.8118, 0.5668], ["H", "2i", 0.3305, 0.0969, 0.6481], ["H", "2i", 0.3553, 0.0865, 0.0683], ["H", "2i", 0.3554, 0.666, 0.9086], ["H", "2i", 0.3647, 0.0982, 0.4186], ["H", "2i", 0.3658, 0.952, 0.3044], ["H", "2i", 0.3671, 0.9465, 0.0821], ["H", "2i", 0.3876, 0.5256, 0.4284], ["H", "2i", 0.424, 0.7105, 0.1241], ["H", "2i", 0.4589, 0.9204, 0.8451], ["O", "2i", 0.0209, 0.9517, 0.1375], ["O", "2i", 0.0686, 0.313, 0.6092], ["O", "2i", 0.2086, 0.5321, 0.6727], ["O", "2i", 0.214, 0.4618, 0.2487], ["O", "2i", 0.3865, 0.2621, 0.3046], ["O", "2i", 0.4578, 0.646, 0.3135], ["N", "2i", 0.1566, 0.4332, 0.6947]]}}, "values": {"formation_energy_eV_per_atom": -0.231, "energy_above_hull_meV_per_atom": 303, "cohesive_energy_eV_per_atom": 4.85, "band_gap_eV": 1.89, "gap_is_direct": false, "least_direct_gap_eV": 1.93, "density_g_per_cm3": 1.45, "volume_Å3_per_atom": 9.13, "magnetic_order": "none", "covalent_groups_of_non_metals_per_formula_unit": {"C16H17NO6": 1}, "dimensions_of_bonding": 0, "is_polar": false, "nearest_neighbours_Å": {"C–H": 1.08, "C–O": 1.21, "O–N": 1.23, "C–C": 1.33}, "neighbours": {"C1 and C16": "2 H at 1.09 to 1.10 Å (107 to 108° apart) and 2 C at 1.49 to 1.55 Å (C–C–C 103 to 112°)", "C2": "1 O at 1.21 Å and 2 C at 1.51 and 1.53 Å", "C3, C4, C10 and C13": "1 H at 1.08 Å and 2 C at 1.38 to 1.40 Å (C–C–C 118 to 120°)", "C5": "2 C at 1.39 Å and 1 N at 1.46 Å", "C6": "1 H at 1.10 Å, 1 O at 1.44 Å and 2 C at 1.50 and 1.52 Å", "C7": "2 H at 1.09 Å (109° apart), 1 O at 1.44 Å and 1 C at 1.50 Å (O–C–C 108°)", "C8": "2 H at 1.08 and 1.09 Å (117° apart) and 1 C at 1.33 Å", "C9": "3 C (2 at 1.40 and 1 at 1.49 Å)", "C11": "2 O at 1.21 and 1.34 Å (125° apart) and 1 C at 1.49 Å", "C12": "1 O at 1.43 Å and 3 C (1 at 1.51, 1 at 1.53 and 1 at 1.55 Å)", "C14": "1 H at 1.09 Å and 2 C at 1.33 and 1.49 Å (C–C–C 125°)", "C15": "3 H at 1.09 Å and 1 C at 1.51 Å", "H1, H2, H3, H4, H5, H6, H7, H8, H9, H10, H11, H12, H13, H14, H15, H16 and H17": "1 C at 1.08 to 1.10 Å", "O1 and O6": "1 C at 1.21 Å", "O2 and O3": "1 N at 1.23 Å", "O4 and O5": "2 C at 1.34 to 1.44 Å (108 to 118° apart)", "N": "2 O at 1.23 Å (124° apart) and 1 C at 1.46 Å"}, "lowest_mixture_of_other_formulas": [{"formula": "C", "share_of_atoms": 0.388}, {"formula": "H2O", "space_group": "R-3", "share_of_atoms": 0.375, "formation_energy_eV_per_atom": -1.067, "structure_is_from": "the Materials Project"}, {"formula": "NH3·H2O", "space_group": "Pbca", "share_of_atoms": 0.175, "formation_energy_eV_per_atom": -0.675}, {"formula": "CH4", "space_group": "I-43m", "share_of_atoms": 0.062, "formation_energy_eV_per_atom": -0.258, "structure_is_from": "the Materials Project"}], "energy_above_that_mixture_meV_per_atom": 303}, "measured": ["Measured at 298 K: a = 7.517 Å, b = 10.579 Å, c = 11.854 Å, α = 115.15°, β = 102.95° and γ = 96.90° (Boyer, Organic letters, 2014; COD 1513955). The relaxed volume is 9.4% smaller. In the measured cell, the relaxed fractional coordinates put every atom but H within 0.24 Å of its measured place, and every H within 0.38 Å. A measured place of H is often rough, above all where it was found with X-rays, which hardly see H and put it too near the atom that it is bonded to."], "notes_on_the_results": {"notes": ["DFT reaches this structure both by itself and after a learned potential has taken the relaxation's first steps. No distortion of lower symmetry was looked for, except any that an order of spins or orbitals brings, so the crystal may be unstable against one.", "Its volume ends 9% smaller than in the measured structure from which it began. The calculation leaves out thermal and zero-point expansion.", "The strongest bonds, judged by their lengths, form separate C₁₆H₁₇O₆N groups, and the shortest contact between those is H–H at 2.25 Å. Between atoms other than H it is O–N at 2.88 Å.", "No moments survive from a start with parallel spins.", "The band gap is indirect, from the zone-boundary point k = (0.5, 0.5, −0.5) to the zone-boundary point k = (0, 0, 0.5). The least direct gap lies at the zone-boundary point k = (0.5, 0.5, −0.5). Here k is in the reciprocal axes of the conventional cell.", "In our tests on crystals of molecules, so narrow a gap in r²SCAN+rVV10 was typically 25 to 40% narrower than HSE06's, which may itself be too narrow."]}, "run_times": {"relaxation_and_ground_state": ["The learned potential PET-MAD, first guess at the structure, which DFT may not use (80 atoms): 72 s on 4 vCPUs (AMD EPYC).", "r²SCAN+rVV10 single point, 2 runs (80 atoms, 12 k-points, spin-polarised): 13 to 25 s each on 16 vCPUs.", "r²SCAN+rVV10 relaxation, 5 runs (80 atoms): from 21 s (18 k-points, 2 steps) to 76 s (60 k-points, 2 steps) on 16 vCPUs, summing to 3.9 min.", "r²SCAN+rVV10 single point with band energies, 2 runs (80 atoms, 18 k-points): 17 s (bands at 78 k-points) and 32 s (bands at 45 k-points) on 16 vCPUs.", "Together these used 91 vCPU-minutes."]}}